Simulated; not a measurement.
{"formula": "BaCuGa2Si", "space_group": "Imm2", "property": "orbital make-up of the electronic states", "method": {"name": "r²SCAN, with Löwdin's projections of the states", "program": "our DFT code", "known_error": "In our tests on 61 crystals, our DFT code and VASP agreed within 0.05 eV on a centre and 1 point on a share nine times in ten, but another choice of orbitals often changes a share by 10 to 60% of itself, and typically moves a centre by 0.1 eV, or by 0.3 for an early metal's d and 0.7 for a metal's p."}, "notes": ["Our DFT code projects the states on free atoms' orbitals, made orthogonal by Löwdin's method, and our own script averages over energy, so counts and shares are approximate.", "A shell's centre is the mean energy of the middle 80% of its filled states, over all its element's atoms, and its marks are the means around their 10% and 90% points. Its count includes its share of the bonds, so a formally empty shell has one too.", "Energies are from the Fermi level, and states are counted down to −12 eV, or −17 for Ba 5p, Ga 4s, Ga 4p and Si 3p. A shell may have gaps between its marks, so its centre is a mean and needn't be a level. Weight in a distant band can pull a mark far out, and the centre too.", "Densities of states are of both spins, and are converged to about 5%, except beside narrow peaks and in dips. Those at the Fermi level are averaged over about 0.1 eV, so beside a steep edge they take in its tail.", "The rest of the states lies in shells that aren't named, such as most elements' outer s, or in no orbital, as between the atoms. Most metals' empty p shells aren't projected on, so their neighbours' counts and shares take in part of that weight.", "The empty d shell of Ba is projected on for the shares, and not for the counts.", "The d shell of Ba is wide enough to take in part of the neighbours' states, so its weight at the Fermi level can be too high.", "These states are calculated without spin–orbit coupling, which would split Ba 5p."], "values": {"filled_shells": {"Ba 5p": {"electrons_per_atom": 5.9, "centre_eV": -13.26, "lower_mark_eV": -13.5, "upper_mark_eV": -11.3}, "Cu 3d": {"electrons_per_atom": 9.7, "centre_eV": -3.01, "lower_mark_eV": -3.6, "upper_mark_eV": -2.1}, "Ga 4s": {"electrons_per_atom": 1.2, "centre_eV": -6.62, "lower_mark_eV": -9.7, "upper_mark_eV": -2.3}, "Ga 4p": {"electrons_per_atom": 2.4, "centre_eV": -3.27, "lower_mark_eV": -9.1, "upper_mark_eV": -0.6}, "Si 3p": {"electrons_per_atom": 3.2, "centre_eV": -2.89, "lower_mark_eV": -7.0, "upper_mark_eV": -0.7}}, "states_at_the_fermi_level_per_eV_per_atom": 0.29, "mean_states_per_eV_per_atom_in_ranges_from_the_fermi_level": {"−1.5 to 0 eV": 0.43, "−0.3 to 0 eV": 0.35, "0 to 0.3 eV": 0.25, "0 to 1.5 eV": 0.3}, "shares_at_the_fermi_level_percent": {"Ga 4p": 38, "Ba 5d": 22, "Si 3p": 18, "Cu 3d": 7, "Ga 4s": 4, "the rest": 10}, "states_at_the_fermi_level_per_eV_per_atom_of_its_element": {"Ba 5d": 0.32, "Cu 3d": 0.11, "Ga 4s": 0.031, "Ga 4p": 0.27, "Si 3p": 0.26}}, "structure": {"cell": {"a": 4.337, "b": 4.408, "c": 10.714}, "sites": [["Ba", "2a", 0, 0, 0], ["Cu", "2b", 0, 0.5, 0.2575], ["Ga", "2a", 0, 0, 0.6225], ["Ga", "2b", 0, 0.5, 0.7481], ["Si", "2a", 0, 0, 0.3748]], "relaxed_in": "r²SCAN", "starting_structure": "a calculated one from the Alexandria database"}, "ground_state": {"method": "r²SCAN", "program": "our DFT code", "energy_above_hull_meV_per_atom": 82, "magnetic_order": "none"}, "notes_on_the_results": {"notes": ["Within 1.5 eV of the Fermi level the density of states, per eV and atom and averaged over about 0.1 eV, is highest (0.66) at −0.85 eV. It stays above half of that from −1.03 to −0.12 eV. Within 1.5 eV of the Fermi level it is lowest (0.20) at +0.85 eV."]}, "run_times": {"this_property": ["Our DFT code, r²SCAN single point with density of states, 2 runs (5 atoms, 9×9×9 k-mesh, 16×16×16 k-mesh for the density of states): 23 to 26 s each on 16 vCPUs (AMD EPYC).", "Of these, the runs added for the analysis of the shells (methods run: r²SCAN) used 6.1 vCPU-minutes.", "Of these, the runs added for the analysis of the Fermi level (methods run: r²SCAN) used 6.9 vCPU-minutes.", "A calculation may also rest on runs that weren't added for it."]}}